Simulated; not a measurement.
{"formula": "CuMg30FeO32", "space_group": "P4/mmm", "property": "orbital make-up of the electronic states", "method": {"name": "r²SCAN+U (U = 2.5 eV on Fe), with Löwdin's projections of the states", "program": "our DFT code", "known_error": "In our tests on eleven compounds of Cr to Ni, VASP's U, which acts on other orbitals than our DFT code's, gave the d states 1 to 9 points more of the valence edge, in one made the lowest empty state another band's, and moved the d states' centre up by up to 0.4 eV and the anion's p down by up to 0.6 in the five where those were compared, while another choice of orbitals often changes a share by 10 to 60% of itself."}, "notes": ["Our DFT code projects the states on free atoms' orbitals, made orthogonal by Löwdin's method, and our own script averages over energy, so counts and shares are approximate.", "A shell's centre is the mean energy of the middle 80% of its filled states, over all its element's atoms, and its marks are the means around their 10% and 90% points. Its count includes its share of the bonds, so a formally empty shell has one too.", "What a shell has below the lowest energy that is counted, as in the 2s bands of N, O and F, is left out, so its count can be short.", "Energies are from the valence-band top, and states are counted down to −12 eV. A shell may have gaps between its marks, so its centre is a mean and needn't be a level. Weight in a distant band can pull a mark far out, and the centre too.", "The U lowers the filled states of the shell that it acts on and raises the empty ones, so these figures depend on its size.", "The shares of the highest filled and the lowest empty state are means over any states that are degenerate with them. Those within 0.3 eV can differ, since a flatter band nearby can outweigh that state.", "The rest of the states lies in shells that aren't named, such as most elements' outer s, or in no orbital, as between the atoms. Most metals' empty p shells aren't projected on, so their neighbours' counts and shares take in part of that weight.", "The remaining notes are on the crystal's structure and ground state.", "r²SCAN binds monovalent Cu in oxides too weakly against divalent Cu and the metal, by about 0.1 eV for each Cu atom in our test against measurement. So it makes Cu₂O unstable against CuO and Cu, though the real one is stable.", "r²SCAN+U can choose the wrong magnetic order, or give one to a crystal that really has none."], "caution": "The crystal's structure or ground state is in some doubt; see the notes after the results.", "values": {"filled_shells": {"Cu 3d": {"electrons_per_atom": 9.3, "centre_eV": -3.18, "lower_mark_eV": -5.7, "upper_mark_eV": -1.4}, "Fe 3d": {"electrons_per_atom": 6.2, "centre_eV": -3.35, "lower_mark_eV": -6.3, "upper_mark_eV": -0.1}, "O 2p": {"electrons_per_atom": 5.5, "centre_eV": -4.05, "lower_mark_eV": -6.0, "upper_mark_eV": -2.7}}, "shares_within_0.3_eV_of_the_valence_band_top_percent": {"Fe 3d": 87, "O 2p": 12, "the rest": 1}, "shares_within_0.3_eV_of_the_conduction_band_bottom_percent": {"Cu 3d": 64, "O 2p": 32, "the rest": 4}, "shares_of_the_highest_filled_state_percent": {"Fe 3d": 87, "O 2p": 12, "the rest": 1}, "shares_of_the_lowest_empty_state_percent": {"Cu 3d": 64, "O 2p": 31, "the rest": 5}, "other_spins_edge_below_the_valence_band_top_eV": 0.3, "other_spins_edge_above_the_conduction_band_bottom_eV": 3.18, "top_and_bottom_have_opposite_spins": false}, "structure": {"cell": {"a": 8.408, "c": 8.449}, "sites": [["Cu", "1a", 0, 0, 0], ["Mg", "1c", 0.5, 0.5, 0], ["Mg", "1d", 0.5, 0.5, 0.5], ["Mg", "2e", 0, 0.5, 0.5], ["Mg", "2f", 0, 0.5, 0], ["Mg", "4j", 0.2494, 0.2494, 0], ["Mg", "4k", 0.2497, 0.2497, 0.5], ["Mg", "8s", 0.2495, 0, 0.251], ["Mg", "8t", 0.2499, 0.5, 0.2502], ["Fe", "1b", 0, 0, 0.5], ["O", "2g", 0, 0, 0.2618], ["O", "2h", 0.5, 0.5, 0.249], ["O", "4i", 0, 0.5, 0.2473], ["O", "4l", 0.247, 0, 0], ["O", "4m", 0.2588, 0, 0.5], ["O", "4n", 0.2492, 0.5, 0], ["O", "4o", 0.2511, 0.5, 0.5], ["O", "8r", 0.2495, 0.2495, 0.2495]], "relaxed_in": "r²SCAN+U (U = 2.5 eV on Fe)", "starting_structure": "a calculated one from the Materials Project"}, "ground_state": {"method": "r²SCAN+U", "program": "our DFT code", "energy_above_hull_meV_per_atom": 20, "magnetic_order": "ferromagnetic", "kind_of_order_is_decided_in_this_method": false}, "notes_on_the_results": {"notes": ["The remaining notes are on the crystal's structure and ground state.", "The magnetic order is undecided, since the lowest states are too close to rank with confidence.", "The electrons with a U may settle in several states, and this is the lowest that a search found in this cell.", "The crystal has moments on Cu, which has no U, and in our tests on such compounds so narrow a gap in r²SCAN+U was typically a seventh of HSE06's."]}, "run_times": {"this_property": ["Our DFT code, r²SCAN+U single point with density of states (64 atoms, 4×4×4 k-mesh, 7×7×7 k-mesh for the density of states, spin-polarised): 3.0 min on 16 vCPUs (AMD EPYC)."]}}